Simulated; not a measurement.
{"fragment": "CHNC(CH3)NC", "formula": "C4H4N2", "face": "Rh(111)", "about": "Part of a network of reactions for the thermal atomic layer deposition of Rh on itself. The slab was cut from the crystal at rev-vdW-DF2's lattice (a = 3.811 Å), and is 6.6 Å thick, with its lowest 50% of atoms held. In rev-vdW-DF2's tests of this slab with Cl, CO and an adatom, a finer k-mesh than the energies' moved an energy of adsorption by up to 0.01 eV (0.6%), a wider cell (where the site was the same) by 0.04 eV (2.1%), and more held layers by 0.06 eV (3.0%), where the percentages are of those energies' mean size. The clean slab has no moment in rev-vdW-DF2, but r²SCAN+rVV10 has a magnetic state that is 3 meV an atom lower, which isn't used.", "method": "Plane-wave PAW DFT. rev-vdW-DF2 made the structures and vibrations, from starts that learned potentials proposed, and r²SCAN+rVV10, optB88-vdW and RPBE are single points on those structures. optB88-vdW is close kin to rev-vdW-DF2, so their agreement shows little, and RPBE has no dispersion, so it binds large fragments too weakly. A star marks what is adsorbed. Each fragment is alone in its cell on a clean face, where a film that grows is crowded and rough. Energies are electronic, with no zero-point energy unless they say so. The slab is Rh64, with its lowest 32 atoms held, in a cell of 1.01 nm² by 25 Å, with a dipole correction. Its k-mesh is 2×2 shifted for structures and 3×3 shifted for energies, which are extrapolated from a Gaussian smearing of 0.2 eV. Each energy had a search for lower electronic states. rev-vdW-DF2's also tested for a magnet, and the other methods have spin only where it found one. Free molecules and solids were relaxed in rev-vdW-DF2 too, in cells and meshes of their own, and each method has one cutoff for them and the slab. Atoms count as bonded within 1.22 times the sum of their covalent radii plus 0.1 Å, and hollows of different stacking aren't told apart. Wavenumbers are with the slab held still, so by the reduced mass the stretch of a bond to one of its atoms is too low, by up to about half where that atom is much the lighter.", "search": "The learned potential PET-MAD relaxed 112 starts, which were made by docking it at random sites. It then tried 96 changes to the lowest. Another learned potential relaxed 144 more starts. DFT relaxed 5 of the proposed structures.", "known_errors": ["Against 9 binding energies of H, O and small molecules on Ru, Rh and Ir, derived from measurements, the mean absolute error was 0.33 eV (29% of the mean size) in rev-vdW-DF2, 0.49 (43%) in r²SCAN+rVV10, 0.33 (29%) in optB88-vdW and 0.29 (25%) in RPBE. In rev-vdW-DF2, all of them were too strong. RPBE's error is mostly that of NH₃ and two alkanes, which it binds too weakly or not at all. In rev-vdW-DF2, 7 differences between them of over 0.2 eV (0.61 on average) were 25% off, and 100% had the right sign. So rev-vdW-DF2 missed our pass mark (0.2 eV and 25%, with differences under 50% off and 85% right in sign). Trends between faces are barely tested. No measured case had a halogen, a precursor or a large ligand, or was on Mo or a compound.", "A random 75 early fragments were searched again, about three times as hard and from another seed. In rev-vdW-DF2 that found a state over 0.1 eV lower (3% of a mean formation energy) in 6 of them, by at most 0.8 eV. The larger ones among them had had about 50 to 65 starts on PET-MAD, where later ones have 112."], "first_starts_that_became_something_else_on_PET-MAD": {"CNC(CH3)NC* + H*": 10, "cyclo[C(CH3)NCCHN]*": 4}, "formation_energy_eV": {"reaction": "4 CH4(g) + 2 NH3(g) → CHNC(CH3)NC* + 9 H2(g)", "rev-vdW-DF2": 4.44, "r²SCAN+rVV10": 5.02, "optB88-vdW": 4.46, "RPBE": 6.36, "range": "1.92 eV, 38% of their mean size (0.58 eV without RPBE)", "signs": "agree"}, "in_rev-vdW-DF2": {"bonded": "C to 3 Rh; N to 1 Rh; C to 2 Rh", "bonds_to_the_slab_Å": {"C1–Rh(s)": [1.99, 2.0, 2.09], "N8–Rh(s)": [1.99], "C9–Rh(s)": [2.08, 2.09]}, "own_bonds_Å": {"C1–N2": 1.32, "N2–C3": 1.33, "C3–C4": 1.49, "C3–N8": 1.35, "N8–C9": 1.36}, "bader_charge_e": -0.54, "bader_charges_e": {"C1": 0.25, "N2": -1.14, "C3": 1.0, "C4": 0.04, "N8": -1.14, "C9": 0.27}, "work_function_eV": {"clean": 5.43, "with_it": 4.67}, "d_band_centre_of_the_bonded_atoms_when_clean_eV": -1.77, "largest_move_of_a_slab_atom_Å": 0.13, "wavenumbers_cm-1": "59 79 147 214 237 260 329 344 428 469 510 572 617 671 706 844 972 1011 1146 1189 1231 1329 1359 1417 1425 1443 2947 2965 2997 3069", "poses_and_their_eV_above_it_on_the_structures_mesh": [["C to 3 Rh; N to 1 Rh; C to 2 Rh", 0.0], ["C to 3 Rh; N to 1 Rh; C to 1 Rh", 0.26], ["C to 3 Rh; N to 1 Rh; C to 2 Rh", 0.27], ["C to 3 Rh; N to 1 Rh; C to 2 Rh", 0.67]], "structure_Å": "C1 0.00 0.00 1.34; N2 -0.23 -0.13 2.63; C3 -1.36 -0.77 2.95; C4 -1.79 -1.02 4.35; H5 -1.06 -0.59 5.04; H6 -1.88 -2.10 4.55; H7 -2.78 -0.57 4.54; N8 -2.11 -1.20 1.90; C9 -3.26 -1.88 1.70; H10 -3.85 -2.22 2.57; Rh(s) -1.44 -0.82 0.06; Rh(s) 1.30 -0.84 0.09; Rh(s) -0.09 1.56 0.09; Rh(s) -2.84 -3.17 0.12; Rh(s) -4.17 -0.86 0.12"}, "run_times": ["a search for a fragment's poses with the learned potential PET-MAD (74 atoms): 790 s on 16 vCPUs (Intel Xeon).", "relaxations with a learned potential, and not DFT (74 atoms): 20 s on one shared H100.", "rev-vdW-DF2 relaxation of a slab, 6 runs (64 to 74 atoms): 27 to 283 s each on 16 vCPUs (AMD EPYC, Intel Xeon).", "rev-vdW-DF2 single point on a slab, with a search for lower electronic states, 3 runs (64 to 74 atoms): 18 to 387 s each on 16 vCPUs (AMD EPYC).", "r²SCAN+rVV10 single point on a slab, with a search for lower electronic states, 2 runs (64 to 74 atoms): 101 to 191 s each on 16 vCPUs (AMD EPYC).", "optB88-vdW single point on a slab, with a search for lower electronic states, 2 runs (64 to 74 atoms): 40 to 58 s each on 16 vCPUs (AMD EPYC).", "RPBE single point on a slab, with a search for lower electronic states, 2 runs (64 to 74 atoms): 29 to 43 s each on 16 vCPUs (AMD EPYC).", "rev-vdW-DF2 force constants of an adsorbate by finite differences in the DFT code, 2 runs (74 atoms): 568 to 1,530 s each on 16 vCPUs (AMD EPYC, Intel Xeon)."]}